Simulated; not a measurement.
{"formula": "Ag2MgGeS4", "space_group": "I-4", "property": "point defect", "of": {"defect": "S vacancy"}, "method": {"name": "r²SCAN supercell at one k-point, searched from several starting structures in PBEsol, corrected for its size, and set against HSE06's band edges", "program": "VASP 6.6.1, with our DFT code for the band edges and the permittivity, and pydefect 0.10.1 for the correction", "known_error": "Seven anion vacancies' levels were 0.6 eV from measured ones on average; formation energies were 0.5 eV off for Schottky and Frenkel pairs, nearly all in halides, and a like calculation of neutral oxygen vacancies was 0.8 eV off."}, "notes": ["Charges from +2 to 0 were calculated, in a supercell of 48 atoms whose images lie 10.6 Å apart. There, at one mean-value k-point, away from Γ, VASP relaxed seven defect structures with PBEsol, and then, with r²SCAN, the best at each charge that the defect held. A relaxation stops, often at its first step in the second functional, once it is predicted to gain under 4 meV more in the first or 8 meV in the second, and that gain is counted. One that runs out of steps may have up to 50 meV left. The size correction (after Kumagai and Oba) uses a static permittivity of 7.9 to 8.3 by axis.", "The remaining notes are on the crystal's structure and ground state.", "r²SCAN puts Cu's and Ag's filled d levels too high, so such a compound's gap is typically 0.6 to 1.1 eV too narrow, and can close."], "caution": "Some of these results are doubtful; see the notes after them.", "values": {"host_band_gap_eV": 2.43, "stable_charges": [2, 0], "further_charges_may_be_stable": true, "transition_levels": [{"charges": "+2/0", "above_valence_band_eV": 0.73, "below_conduction_band_eV": 1.69}], "formation_energy_with_fermi_level_at_valence_band_top_eV": {"+2": 0.37, "+1": 1.36, "0": 1.83}, "formation_energy_with_fermi_level_in_mid_gap_eV": 1.83, "growth_for_these_energies": {"favours_the_defect": "most", "chemical_potentials_from_elements_at_0_K_eV": {"S": -0.53}, "in_equilibrium_with": ["elemental Ag", "solid Ag₁₀Ge₃S₁₁ (structure by analogy)", "solid Ag₈GeS₆ from the Materials Project"]}, "opposite_growth": {"chemical_potentials_from_elements_at_0_K_eV": {"S": 0.0}, "in_equilibrium_with": ["elemental S"], "adds_to_formation_energy_eV": 0.53}, "capture_of_a_carrier": {"charge_before": 2, "captures": "electron", "zero_phonon_line_eV": 1.43, "relaxation_energy_eV": 0.67, "mean_phonon_energy_meV": 29, "huang_rhys_factor": 23.2, "classical_barrier_to_nonradiative_capture_eV": 0.21, "emission_peak_if_radiative_eV": 0.76, "emission_width_at_300_K_eV": 0.46}}, "structure": {"cell": {"a": 5.754, "c": 10.812}, "sites": [["Ag", "2a", 0, 0, 0], ["Ag", "2c", 0, 0.5, 0.25], ["Mg", "2b", 0, 0, 0.5], ["Ge", "2d", 0, 0.5, 0.75], ["S", "8g", 0.217, 0.2689, 0.6314]], "relaxed_in": "r²SCAN", "starting_structure": "a calculated one, made by putting other elements into a structure from the Materials Project or the Crystallography Open Database and relaxing it with the learned potential PET-OMat"}, "ground_state": {"method": "r²SCAN", "program": "our DFT code", "energy_above_hull_meV_per_atom": 3, "magnetic_order": "none"}, "notes_on_the_results": {"notes": ["Aligned by the mean electrostatic potential, HSE06's valence-band top lies 0.50 eV below r²SCAN's, and its conduction-band bottom 0.19 eV above r²SCAN's, whose gap is 1.73 eV with the supercell's settings. Unless it is said below, a deep level stays put while those edges move, so its depth changes by that edge's shift.", "The level (+2/0) takes more than one electron at once (negative U), and there the charge +1 lies 0.26 eV higher.", "At a charge of +2, its nearest Ge (at first 2.23 Å away) moves about 0.85 Å outwards, its nearest Mg (at first 2.44 Å away) moves about 0.8 Å outwards, and its 2 nearest Ag (at first 2.54 to 2.59 Å away) move about 0.7 Å outwards. At a charge of 0, its nearest Ge (at first 2.23 Å away) moves about 0.5 Å inwards, its nearest Mg (at first 2.44 Å away) moves about 0.15 Å inwards, and its 2 nearest Ag (at first 2.54 to 2.59 Å away) move about 0.55 Å outwards.", "These energies put the crystal 3 meV per atom above its competing phases of other formulas, which is within the functional's error, so it is taken as level with them, which narrows the chemical potentials' range or fixes them.", "At a charge of +2 the defect can capture an electron from the conduction-band bottom, which frees 1.43 eV. The atoms then move, by 5.2 amu^½ Å in mass-weighted distance, and give 0.67 eV to phonons, so the emission peaks at 0.76 eV. Of that relaxation, 0.08 eV is the correction for the cell's size, mostly for the ions' polarisation beyond it. The motion and its forces are only those within the cell. By the forces that set off that motion, the phonons' mean energy is 29 meV, and so the Huang–Rhys factor is 23. That makes the band 0.33 eV wide at half its height in the cold, and 0.46 eV at 300 K. The two states' parabolas cross 0.21 eV up, which is the classical barrier to capture without light. Any error in HSE06's gap passes into these energies. This capture is at the level (+2/+1), 0.99 eV above the valence-band top and 1.43 eV below the conduction-band bottom. That isn't among the levels above, since the state at a charge of +1 misses being stable by 0.26 eV where it comes nearest. In that state, with one unpaired electron and 57% of the atoms' spin on one Ge and two S, one Ge atom nearby moves 1.2 Å away from the site, and then has 3 S at 2.26 Å and 1 Ag at 2.74 Å. Stiff modes rule the phonons' mean energy, so the Huang–Rhys factor is a lower bound. In our tests in GaN, this method's emission peaks were 0.15 to 0.9 eV too low.", "No run was made at a negative charge, since the search stops where PBEsol shows no level of the defect's own for more electrons, so such a state isn't ruled out.", "Only the nearest neighbours are listed, so longer bonds may be left out. HSE06 often makes so wide a gap too narrow, by a few tenths of an eV or, in the widest, by over 2 eV, so levels may lie further from one edge or both than is given, and one just inside the true gap may be missed. The edges' error also passes into the formation energies of charged states, and of those with a shallow or localised carrier."]}, "run_times": {"this_property": ["Our DFT code, r²SCAN single point (8 atoms, 4×4×4 k-mesh): 7 s on 4 vCPUs (AMD EPYC).", "Our DFT code, HSE06 single point with band energies (8 atoms, 4×4×4 k-mesh, bands at 1 k-point): 36 s on 16 vCPUs (AMD EPYC).", "Our DFT code, r²SCAN single point with band energies (8 atoms, 5×5×5 k-mesh, bands at 4 k-points): 7 s on 4 vCPUs (AMD EPYC).", "Our DFT code, r²SCAN DFPT Γ-point phonons, permittivity and Born charges with their ground state (8 atoms, 75 k-points, further k-points of its own for the field's response): 33 s on 16 vCPUs (AMD EPYC).", "pydefect, finite-size charge corrections, 8 runs: 2 to 3 s each on 4 vCPUs, summing to 19 s.", "Its runs, timed or not, include those on the perfect crystal, and any on an element, but not those behind its hull of competing phases."]}}